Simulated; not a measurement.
{"formula": "Cs5AgO2Se", "space_group": "P4/mmm", "property": "band gap", "method": {"name": "HSE06, without phonons or spin–orbit coupling, but for the values that name the coupling", "program": "dft", "known_error": "In our tests on 80 compounds of Cu or Ag, HSE06 missed the measured gap by 0.35 eV on average, and was usually too narrow."}, "structure": {"cell": {"a": 5.81, "c": 9.748}, "sites": [["Cs", "1a", 0, 0, 0], ["Cs", "4i", 0, 0.5, 0.2546], ["Ag", "1b", 0, 0, 0.5], ["O", "2g", 0, 0, 0.2944], ["Se", "1c", 0.5, 0.5, 0]], "relaxed_in": "r²SCAN+rVV10", "starting_structure": "a calculated one from the Alexandria database"}, "values": {"band_gap_eV": 2.36, "gap_type": "indirect", "valence_top_at": "Z", "conduction_bottom_at": "Γ", "least_direct_gap_eV": 2.39, "least_direct_gap_at": "Γ", "band_gap_with_spin_orbit_eV": 2.34}, "ground_state": {"method": "r²SCAN+rVV10", "program": "dft", "energy_above_hull_meV_per_atom": 19, "band_gap_eV": 1.35, "magnetic_order": "none"}, "notes_on_the_results": {"notes": ["The gap with spin–orbit coupling is HSE06's, less the 0.02 eV that the coupling takes from the gap in r²SCAN on this structure."]}, "run_times": {"this_property": ["HSE06 single point with band energies (9 atoms, 75 k-points, bands at 4 k-points): 34 s on 16 vCPUs (Intel Xeon).", "r²SCAN single point, 2 runs (9 atoms): 15 s (36 k-points) and 26 s (128 k-points) on 4 vCPUs (Intel Xeon).", "r²SCAN single point with band energies, 2 runs (9 atoms, 36 k-points): 18 s (bands at 23 k-points) and 27 s (bands at 42 k-points) on 4 vCPUs (Intel Xeon).", "r²SCAN+SOC single point with band energies (9 atoms, 36 k-points, with a search for the band edges over many further k-points): 9 s on 16 vCPUs (Intel Xeon).", "Together these used 17 vCPU-minutes.", "Of these, the runs added for a study of the band edges with spin–orbit coupling (methods run: r²SCAN, r²SCAN+SOC) used 8.1 vCPU-minutes.", "A calculation may also rest on runs that weren't added for it."]}}